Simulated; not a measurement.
{"fragment": "C2H2", "formula": "C2H2", "covered_by": "Al(CH3)*, 7 in the cell, or 7.7 a nm²", "face": "CoAl(110)", "about": "Part of a network of reactions for the thermal atomic layer deposition of CoAl on itself. The slab was cut from the crystal at rev-vdW-DF2's lattice (a = 2.839 Å), and is 6.2 Å thick, with its lowest 50% of atoms held and Al and Co outermost. It's the face that NiAl and RhAl have lowest in rev-vdW-DF2, and its surface energy is 5% above that of CoAl's own lowest, (210), at the middle of the film's range of chemical potentials. In rev-vdW-DF2's tests of this slab with Cl, CO and an adatom, a finer k-mesh than the energies' moved an energy of adsorption by up to 0.02 eV (0.8%), a wider cell (where the site was the same) by 0.006 eV (0.3%), and more held layers by 0.04 eV (1.9%), where the percentages are of those energies' mean size. The clean slab has no moment in rev-vdW-DF2, but r²SCAN+rVV10 has a magnetic state that is 41 meV an atom lower, which isn't used.", "method": "Plane-wave PAW DFT in our DFT code. rev-vdW-DF2 made the structures and vibrations, from starts that learned potentials proposed, and r²SCAN+rVV10, optB88-vdW and RPBE are single points on those structures. optB88-vdW is close kin to rev-vdW-DF2, so their agreement shows little. RPBE has no dispersion, so it binds large fragments too weakly, to the slab and to each other. A star marks what is adsorbed. Energies are electronic, with no zero-point energy unless they say so. PET-MAD ran with D3 dispersion. The slab is Al32Co32, with its lowest 32 atoms held, in a cell of 0.91 nm² by 25 Å, with a dipole correction. Its k-mesh is 2×2 shifted for structures and 3×3 shifted for energies, which are extrapolated from a Gaussian smearing of 0.2 eV. Each energy had a search for lower electronic states. rev-vdW-DF2's also tested for a magnet, and the other methods have spin only where it found one. In a bond or a structure the slab's atoms are marked (s) and the layer's (l), and z is from the slab's highest atom under the layer alone. Atoms count as bonded within 1.22 times the sum of their covalent radii plus 0.1 Å, and hollows of different stacking aren't told apart. Wavenumbers are with the slab held still, so by the reduced mass the stretch of a bond to one of its atoms is too low, by up to about half where that atom is much the lighter. The layer is held still too, so the stretch of a heavy atom's bond to one of its light atoms can be several times too low. The layer's copies are spectators, and whatever the equation names is added to them. Every structure has that same count, which stay whole on the slab but are arranged anew, and its energy is taken against the layer alone, as its own search arranged it, which needn't be the lowest way. What is added can squeeze the spectators into the rest of a small cell, which can cost more than on a wide face at this coverage. Only a metal atom that is added, bare or in a complex, may bond to spectators, and not if one of its ligands is their like. Any other bond to one counts as another species, and so as another step. Whether such a layer would form, or last at a process's temperature, isn't tested here.", "the_layer_alone_in_rev-vdW-DF2": {"copies_by_their_bonds": {"Al to 2 Al and 2 Co": 7}, "contacts_of_bonding_length_between_copies": {"Al–Al": 6}}, "known_errors": ["Against 9 binding energies of H, O and small molecules on Ru, Rh and Ir, derived from measurements, the mean absolute error was 0.33 eV (29% of the mean size) in rev-vdW-DF2, 0.49 (43%) in r²SCAN+rVV10, 0.33 (29%) in optB88-vdW and 0.29 (25%) in RPBE. In rev-vdW-DF2, all of them were too strong. RPBE's error is mostly that of NH₃ and two alkanes, which it binds too weakly or not at all. In rev-vdW-DF2, 7 differences between them of over 0.2 eV (0.61 on average) were 25% off, and 100% had the right sign. So rev-vdW-DF2 missed our pass mark (0.2 eV and 25%, with differences under 50% off and 85% right in sign). Trends between faces are barely tested. No measured case had a halogen, a precursor or a large ligand, or was on Mo or a compound.", "That check is of clean faces. Among spectators only two values were checked, water's binding among O on Ru and CO's barrier to burning among O on Rh (with 0.44 of a layer, against the measured 0.5), and the mean absolute error was 0.18 eV (20% of the mean size) in rev-vdW-DF2, 0.33 (37%) in r²SCAN+rVV10, 0.18 (21%) in optB88-vdW and 0.27 (30%) in RPBE. These are too few for a pass.", "A lower arrangement may exist. A fragment that is no step's reactant has seldom had such a start.", "Of 161 random states and tops on covered faces, a search twice as long from another seed found one lower by over 0.1 eV for 29 (18%), by 1.12 eV at most, and only a higher one for 25. It found one for 1 of the 2 that had none.", "In 14 random cases with no spin in the narrower cells, VASP's r²SCAN+rVV10 gave the saddles' heights over their two ends within 0.008 eV of this program's on average (1.0% of their mean size), and 0.04 eV at worst."], "search": "The learned potential PET-MAD relaxed 72 starts, and then 32 changes to the lowest. Some were set aside, as it bonded to a spectator (39 starts). Another learned potential relaxed the lowest again. DFT relaxed 1 of the proposed structures.", "reaction": "C2H2(g) → C2H2*", "its_energy_eV": {"covered": {"rev-vdW-DF2": -1.73, "r²SCAN+rVV10": -1.89, "optB88-vdW": -1.57, "RPBE": -0.6, "range": "1.29 eV, 89% of their mean size (0.32 eV without RPBE)", "signs": "agree"}, "clean": {"rev-vdW-DF2": -3.06, "r²SCAN+rVV10": -3.48, "optB88-vdW": -2.9, "RPBE": -2.31}}, "rise_from_the_clean_face_eV": {"rev-vdW-DF2": 1.33, "r²SCAN+rVV10": 1.59, "optB88-vdW": 1.34, "RPBE": 1.71, "range": "0.38 eV, 25% of their mean size (0.26 eV without RPBE)", "signs": "agree"}, "in_rev-vdW-DF2": {"bonded": "C to 1 Al and 2 Co (×2)", "bonded_on_the_clean_face": "C to 1 Al and 2 Co (×2)", "bonds_to_the_slab_Å": {"C1–Al(s)": [2.03], "C1–Co(s)": [2.04, 2.05], "C3–Co(s)": [2.02, 2.03], "C3–Al(s)": [2.04]}, "own_bonds_Å": {"C1–H2": 1.11, "C1–C3": 1.4, "C3–H4": 1.1}, "bader_charge_e": "not given, as its basins were doubtful", "work_function_eV": {"the_layer_alone": 4.14, "with_it": 3.96}, "wavenumbers_cm-1": "292 356 366 475 502 795 870 920 1121 1239 2895 2959", "to_the_nearest_spectators_Å": ["H4–Al(l) 2.68", "C3–Al(l) 2.95", "C3–Al(l) 2.96"], "structure_Å": "C1 0.00 0.00 1.34; H2 0.44 -0.31 2.31; C3 -1.13 0.82 1.31; H4 -1.59 1.15 2.26; Al(s) 1.15 -0.81 -0.13; Co(s) -1.37 -0.72 0.01; Co(s) 0.23 1.54 0.01; Al(s) -2.26 1.60 -0.19; Al(l) -3.77 2.67 1.84; Al(l) 1.03 2.75 1.85; Al(l) -2.26 -1.86 1.85"}, "run_times": ["a search for a fragment's layers with the learned potential PET-MAD (119 atoms): 3,109 s on 16 vCPUs (AMD EPYC).", "anneals by molecular dynamics, and relaxations with a learned potential, and not DFT (99 atoms): 102 s on one shared H100.", "relaxations with a learned potential, and not DFT, 2 runs (99 to 103 atoms): 1 to 2 s each on one shared H100.", "rev-vdW-DF2 relaxation of a slab in our DFT code, 4 runs (99 to 103 atoms): 72 to 166 s each on 16 vCPUs (AMD EPYC).", "rev-vdW-DF2 single point on a slab in our DFT code, with a search for lower electronic states, 3 runs (99 to 103 atoms): 28 to 713 s each on 16 vCPUs (AMD EPYC).", "a search for a fragment's poses with the learned potential PET-MAD (68 atoms): 142 s on 16 vCPUs (AMD EPYC).", "a search for a fragment's poses among spectators with the learned potential PET-MAD (103 atoms): 461 s on 16 vCPUs (Intel Xeon).", "r²SCAN+rVV10 single point on a slab in our DFT code, with a search for lower electronic states, 2 runs (99 to 103 atoms): 118 to 152 s each on 16 vCPUs (AMD EPYC, Intel Xeon).", "optB88-vdW single point on a slab in our DFT code, with a search for lower electronic states, 2 runs (99 to 103 atoms): 34 to 41 s each on 16 vCPUs (AMD EPYC).", "RPBE single point on a slab in our DFT code, with a search for lower electronic states, 2 runs (99 to 103 atoms): 25 to 37 s each on 16 vCPUs (AMD EPYC, Intel Xeon).", "rev-vdW-DF2 force constants of an adsorbate by finite differences in our DFT code (103 atoms): 263 s on 16 vCPUs (AMD EPYC)."]}